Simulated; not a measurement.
{"guest": "H", "face": "MnP-type RhSi(011)", "about": "H on the face and between the atoms under it. That bears on whether it gathers at the face of a growing film of RhSi, or is buried in it. The face was cut from the crystal with a = 5.57, b = 3.11, c = 6.39 Å, with Si outermost.", "coverage": "8 H atoms in the cell, or 10.1 on each nm². One goes under the face while the others stay on their sites.", "method": "Plane-wave PAW DFT in VASP 6.6.1, with its usual datasets at 450 eV. rev-vdW-DF2 made the structures, from the proposals of the learned potential PET-MAD. RPBE, BEEF-vdW and r²SCAN+rVV10 are single points on those, with all lengths scaled to each one's own lattice. The face is an ideal one, in a small cell with no other defect, and energies are electronic unless they say otherwise. The slab is Rh32Si32, 9.8 Å thick with its lowest 20 atoms held, in a cell of 0.79 nm² by 23.6 Å. Its k-mesh is 3×3 for structures and 4×4 shifted for energies, which are extrapolated from a Gaussian smearing of 0.2 eV, and have a dipole correction. The slab's runs have no spin, and each state was tested for a magnet from one start in rev-vdW-DF2. Against rev-vdW-DF2's, lengths are +0.8% in RPBE, +0.5% in BEEF-vdW, -0.5% in r²SCAN+rVV10. A depth is measured from the surface that a ball of radius 4 Å traces as it rolls over the film's nuclei. An atom is on the face where that is negative, shallow down to 2.15 Å, and deep from there to 4.3 Å.", "search": "PET-MAD relaxed 64 layers on the lone atom's sites, and DFT 2 of them. The layer is the lowest whose atoms all stay apart and on the face. The atom that goes under is PET-MAD's most weakly bound, among those whose removal moves no other by over 0.9 Å, if there are any. PET-MAD relaxed 480 starts of that atom, on the face and under it, and found 87 minima that leave the other atoms on their sites. DFT relaxed the lowest few of each zone, and also started in up to three shallow holes where PET-MAD has no minimum. A zone's state is the lowest that ended there. Any structure in which whole planes of the film had slid was set aside, even if lower, since these values are for the unfaulted film. PET-MAD then tried 96 bands between near minima, and 48 pushes of the atom. A top is the highest saddle that DFT converged on the lowest route that was found between two states, and was followed down on both sides. A route may begin at any site on the face whose depth is less than −0.8 Å, since moves along the face are taken to be easier. A lower state or route may exist, and a hop this near the face needn't have the bulk's barrier.", "known_errors": ["Our check against measurements, mostly quoted ones, had only lone atoms in pure metals, with no halogen and only two on a lattice site. It added the interstitials' zero-point energies. For the deepest H's energy against the enthalpy of solution in the bulk, in 14 cases (H), rev-vdW-DF2 was off by a mean 0.11 eV (24% of their mean size), and by 21% in the changes between them, which met our mark. The first figure is 42% in RPBE, 52% in BEEF-vdW and 23% in r²SCAN+rVV10. For the face's state against the deepest, beside the enthalpy of segregation, in 15 cases (C, S, Si and H), rev-vdW-DF2 was off by a mean 0.29 eV (23% of their mean size), and by 56% in the changes between them, which missed our mark. The first figure is 25% in RPBE, 25% in BEEF-vdW and 30% in r²SCAN+rVV10. Those on a lattice site were off by 0.70 eV (50%) and 0.75 eV (79%), against measurements that we had marked beforehand as weak.", "For the barriers against measured ones, most of which are of diffusion in the bulk and were set beside the inner hop's, in 15 cases (C, H, N and O), rev-vdW-DF2 was off by a mean 0.24 eV (18% of their mean size), and by 34% in the changes between them, which missed our mark. The first figure is 17% in RPBE, 19% in BEEF-vdW and 19% in r²SCAN+rVV10.", "In random samples, the differences between a case's states and tops moved by a mean 0.01 eV (1% of their mean size) and at most 0.10 eV, in 174 cases, with two more k-points each way in rev-vdW-DF2. Lone atoms' formation energies then moved by a mean 0.01 eV (1% of their mean size) and at most 0.14 eV, in 171 cases. The Bader charges' grid wasn't tested.", "Our DFT code, a second code with its own datasets, differed on the energies between states and tops by a mean 0.02 eV (1% of their mean size) and at most 0.14 eV, in 122 cases, and in r²SCAN+rVV10 by a mean 0.02 eV (1% of their mean size) and at most 0.15 eV, in 122 cases. It didn't repeat the formation energies.", "On lattice sites, a larger slab moved those differences in rev-vdW-DF2 by a mean 0.11 eV (13% of their mean size) and at most 0.53 eV, in 18 cases, and the formation energies by a mean 0.09 eV (5% of their mean size) and at most 0.59 eV, in 20 cases.", "Between the atoms, a larger slab moved those differences in rev-vdW-DF2 by a mean 0.08 eV (4% of their mean size) and at most 0.37 eV, in 9 cases, and the formation energies by a mean 0.05 eV (4% of their mean size) and at most 0.20 eV, in 9 cases.", "With three times the starts, on the same potential, 1 of 119 states and 1 of 15 tops were new or over 0.05 eV lower."], "states": {"on the face": {"mean_formation_energy_eV": {"from": "½ H2, in the gas", "rev-vdW-DF2": -0.33, "RPBE": -0.21, "BEEF-vdW": -0.2, "r²SCAN+rVV10": -0.42, "range": "0.22 eV, 76% of their mean size", "signs": "agree"}, "in_rev-vdW-DF2": {"depth_Å": -1.59, "height_over_the_clean_face's_outermost_atoms_Å": 0.73, "nearest_neighbours_Å": {"Rh": [1.59]}, "nearest_other_guest_Å": 2.61, "bader_charge_e": -0.07, "largest_move_of_a_film_atom_Å": 0.24, "strain_energy_of_the_film_without_its_guests_on_the_structures_mesh_eV": 0.8, "wavenumbers_cm-1": "428 472 1957", "it_and_its_neighbours_Å": "H 0.00 0.00 0.73; Rh -0.25 -0.30 -0.82; H 3.17 1.68 1.69; H -3.43 -4.38 0.73; H 1.02 4.70 1.70; H -1.54 3.80 0.73; H -2.41 0.32 1.69; H 4.05 -0.58 0.73; H -0.26 -2.70 1.69"}}, "shallow": {"energy_over_that_on_the_face_eV": {"rev-vdW-DF2": 0.9, "RPBE": 0.87, "BEEF-vdW": 0.91, "r²SCAN+rVV10": 0.98, "range": "0.11 eV, 12% of their mean size", "signs": "agree"}, "in_rev-vdW-DF2": {"depth_Å": 0.89, "height_over_the_clean_face's_outermost_atoms_Å": -1.51, "nearest_neighbours_Å": {"Rh": [1.73, 1.79, 1.93]}, "nearest_other_guest_Å": 3.61, "bader_charge_e": -0.08, "largest_move_of_a_film_atom_Å": 0.33, "strain_energy_of_the_film_without_its_guests_on_the_structures_mesh_eV": 1.0, "wavenumbers_cm-1": "610 987 1206", "it_and_its_neighbours_Å": "H 0.00 0.00 -1.51; Rh -0.90 1.32 -0.84; Rh 1.47 -0.43 -0.59; Rh 0.36 0.43 -3.36; H 2.54 3.40 1.73; H -4.07 -2.64 0.74; H 2.54 -2.37 1.73; H -0.04 -3.30 0.76; H -3.00 2.06 1.72; H 3.48 1.12 0.78; H -0.92 -1.09 1.80"}}, "deep": {"energy_over_that_on_the_face_eV": {"rev-vdW-DF2": 1.13, "RPBE": 1.08, "BEEF-vdW": 1.12, "r²SCAN+rVV10": 1.23, "range": "0.15 eV, 13% of their mean size", "signs": "agree"}, "in_rev-vdW-DF2": {"depth_Å": 3.46, "height_over_the_clean_face's_outermost_atoms_Å": -4.28, "nearest_neighbours_Å": {"Rh": [1.81, 1.82, 1.86], "Si": [2.2, 2.21]}, "nearest_other_guest_Å": 6.38, "bader_charge_e": -0.09, "largest_move_of_a_film_atom_Å": 0.29, "strain_energy_of_the_film_without_its_guests_on_the_structures_mesh_eV": 0.96, "wavenumbers_cm-1": "756 881 934", "it_and_its_neighbours_Å": "H 0.00 0.00 -4.28; Rh -0.93 1.37 -3.53; Rh 1.47 -0.47 -3.32; Rh 0.41 0.34 -6.05; Si -0.81 -0.96 -2.47; Si -1.92 -0.12 -5.36; H 3.62 2.45 1.74; H -2.97 -3.54 0.76; H 3.63 -3.33 1.74; H 1.05 -4.22 0.77; H -1.93 1.12 1.74; H -4.50 0.20 0.78; H 0.21 -1.99 1.78"}}}, "barriers": {"rates": "By transition-state theory for one atom, at kT/h over the highest in free energy of the top and the two states, with no tunnelling or count of equivalent paths. Only that atom vibrates, harmonically and as in rev-vdW-DF2, with modes under 50 cm⁻¹ raised to that. At a top it has the two modes across its own motion.", "°C": [200, 300, 400], "from the face to the shallow state": {"route": "PET-MAD's route has 1 saddle. DFT tried the tops of 3 routes.", "inward": {"barrier_eV": {"rev-vdW-DF2": 1.04, "RPBE": 1.0, "BEEF-vdW": 1.0, "r²SCAN+rVV10": 1.1, "range": "0.10 eV, 10% of their mean size"}, "rev-vdW-DF2_zero_point_change_to_the_top_eV": 0.02, "rev-vdW-DF2_prefactor_at_300_°C_per_s": "5.7e+12", "log10_rate_constant_per_s": {"rev-vdW-DF2": [1.5, 3.5, 4.9], "RPBE": [2.0, 3.9, 5.2], "BEEF-vdW": [2.0, 3.8, 5.2], "r²SCAN+rVV10": [0.8, 2.9, 4.4], "range": [1.2, 1.0, 0.8]}}, "outward": {"barrier_eV": {"rev-vdW-DF2": 0.14, "RPBE": 0.12, "BEEF-vdW": 0.09, "r²SCAN+rVV10": 0.12, "range": "0.05 eV, 43% of their mean size"}, "rev-vdW-DF2_zero_point_change_to_the_top_eV": 0.02, "rev-vdW-DF2_prefactor_at_300_°C_per_s": "8.5e+12", "log10_rate_constant_per_s": {"rev-vdW-DF2": [11.2, 11.5, 11.8], "RPBE": [11.4, 11.7, 11.9], "BEEF-vdW": [11.7, 12.0, 12.1], "r²SCAN+rVV10": [11.4, 11.7, 11.9], "range": [0.5, 0.5, 0.3]}}, "top_in_rev-vdW-DF2": {"depth_Å": 0.05, "height_over_the_clean_face's_outermost_atoms_Å": -0.64, "nearest_neighbours_Å": {"Si": [1.66], "Rh": [1.69, 1.7]}, "nearest_other_guest_Å": 2.79, "bader_charge_e": -0.4, "largest_move_of_a_film_atom_Å": 0.46, "strain_energy_of_the_film_without_its_guests_on_the_structures_mesh_eV": 1.15, "wavenumbers_cm-1": "1392 1716", "it_and_its_neighbours_Å": "H 0.00 0.00 -0.64; Si -0.83 -1.02 0.37; Rh -0.83 1.47 -0.81; Rh 1.66 -0.38 -0.57; H 2.62 3.48 1.71; H -3.98 -2.58 0.74; H 2.69 -2.34 1.74; H 0.15 -3.28 0.79; H -2.94 2.17 1.73; H 3.55 1.21 0.76; H -0.74 -0.98 1.87"}, "minima_on_its_two_sides_in_rev-vdW-DF2": {"outer": {"is": "on the face", "depth_Å": -1.59, "eV_against_the_top_on_the_structures_mesh": -1.03}, "inner": {"is": "shallow", "depth_Å": 0.89, "eV_against_the_top_on_the_structures_mesh": -0.13}}}, "from the shallow state to the deep state": {"route": "PET-MAD's route has 4 saddles, of which DFT tried the highest 4. DFT tried the tops of 3 routes.", "inward": {"barrier_eV": {"rev-vdW-DF2": 0.58, "RPBE": 0.53, "BEEF-vdW": 0.52, "r²SCAN+rVV10": 0.61, "range": "0.09 eV, 16% of their mean size"}, "rev-vdW-DF2_zero_point_change_to_the_top_eV": -0.04, "rev-vdW-DF2_prefactor_at_300_°C_per_s": "1.1e+13", "log10_rate_constant_per_s": {"rev-vdW-DF2": [7.2, 8.3, 9.1], "RPBE": [7.7, 8.7, 9.4], "BEEF-vdW": [7.8, 8.8, 9.4], "r²SCAN+rVV10": [6.9, 8.0, 8.8], "range": [0.9, 0.8, 0.6]}}, "outward": {"barrier_eV": {"rev-vdW-DF2": 0.35, "RPBE": 0.32, "BEEF-vdW": 0.31, "r²SCAN+rVV10": 0.37, "range": "0.06 eV, 18% of their mean size"}, "rev-vdW-DF2_zero_point_change_to_the_top_eV": -0.02, "rev-vdW-DF2_prefactor_at_300_°C_per_s": "1.1e+13", "log10_rate_constant_per_s": {"rev-vdW-DF2": [9.5, 10.2, 10.6], "RPBE": [9.8, 10.4, 10.9], "BEEF-vdW": [9.9, 10.5, 11.0], "r²SCAN+rVV10": [9.3, 10.0, 10.5], "range": [0.6, 0.5, 0.5]}}, "top_in_rev-vdW-DF2": {"depth_Å": 3.48, "height_over_the_clean_face's_outermost_atoms_Å": -4.12, "nearest_neighbours_Å": {"Rh": [1.62], "Si": [1.93, 2.04]}, "nearest_other_guest_Å": 5.98, "bader_charge_e": -0.1, "largest_move_of_a_film_atom_Å": 0.3, "strain_energy_of_the_film_without_its_guests_on_the_structures_mesh_eV": 1.0, "wavenumbers_cm-1": "521 1704", "it_and_its_neighbours_Å": "H 0.00 0.00 -4.12; Rh 1.36 0.42 -3.34; Si -0.96 0.00 -2.44; Si 1.33 -0.87 -5.40; H 3.51 3.35 1.74; H -3.09 -2.70 0.77; H 3.52 -2.42 1.74; H 0.96 -3.32 0.76; H -2.04 2.04 1.74; H 4.43 1.10 0.78; H 0.10 -1.09 1.78"}, "minima_on_its_two_sides_in_rev-vdW-DF2": {"outer": {"is": "deep", "depth_Å": 3.35, "eV_against_the_top_on_the_structures_mesh": -0.13}, "inner": {"is": "deep", "depth_Å": 3.46, "eV_against_the_top_on_the_structures_mesh": -0.36}}}}, "run_times": ["rev-vdW-DF2 single points on a crystal at several volumes in VASP (8 atoms): 872 s on 16 vCPUs (AMD EPYC).", "RPBE single points on a crystal at several volumes in VASP (8 atoms): 295 s on 16 vCPUs (AMD EPYC).", "BEEF-vdW single points on a crystal at several volumes in VASP (8 atoms): 846 s on 16 vCPUs (AMD EPYC).", "r²SCAN+rVV10 single points on a crystal at several volumes in VASP (8 atoms): 819 s on 16 vCPUs (AMD EPYC).", "a search with the learned potential PET-MAD, 9 runs (64 to 72 atoms): 17 to 2,562 s each on 16 vCPUs (AMD EPYC, Intel Xeon).", "rev-vdW-DF2 relaxation of a slab in VASP, with the learned potential PET-MAD choosing the steps, 19 runs (64 to 72 atoms): 896 to 3,013 s each on 16 vCPUs (AMD EPYC, Intel Xeon).", "rev-vdW-DF2 single point on a slab in VASP, with Bader's charges by critic2, 9 runs (64 to 72 atoms): 485 to 986 s each on 16 vCPUs (AMD EPYC, Intel Xeon).", "RPBE, BEEF-vdW and r²SCAN+rVV10 single points on a slab in VASP, 6 runs (64 to 72 atoms): 2,163 to 4,597 s each on 16 vCPUs (AMD EPYC, Intel Xeon).", "rev-vdW-DF2 test for spin in VASP (64 atoms): 1,634 s on 16 vCPUs (AMD EPYC).", "rev-vdW-DF2 test for spin, force constants of a guest, and single point without it in VASP, 5 runs (72 atoms): 3,189 to 6,231 s each on 16 vCPUs (AMD EPYC).", "rev-vdW-DF2 search for a saddle in VASP, with the learned potential PET-MAD choosing the steps, 8 runs (72 atoms): 1,408 to 2,404 s each on 16 vCPUs (AMD EPYC, Intel Xeon).", "rev-vdW-DF2 relaxations from a saddle's two sides in VASP, with the learned potential PET-MAD choosing the steps, 2 runs (72 atoms): 1,782 to 3,577 s each on 16 vCPUs (AMD EPYC).", "rev-vdW-DF2 relaxation of a molecule, and its single points in four functionals, in VASP (2 atoms): 132 s on 16 vCPUs (AMD EPYC)."]}